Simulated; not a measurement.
{"formula": "Sc2Ni3IrSn4", "space_group": "P-4m2", "property": "electric field gradients and quadrupole couplings", "method": {"name": "r²SCAN", "program": "our DFT code", "known_error": "These runs use our DFT code's usual PAW data, as the ground state did."}, "notes": ["The gradients are for atoms at rest. Vzz is the tensor's principal value of largest size. A coupling is the size of eQVzz/h, for the isotope's tabulated quadrupole moment Q (Stone, IAEA, INDC(NDS)-0833, 2021). A site's number counts its element's sites in the structure's order.", "Spin–orbit coupling is left out, which can move the gradients at and beside Ir and Sn. In our tests it moved some heavy elements' by next to nothing, and Bi's in Bi₂Se₃ by over half.", "The gradients are those of the magnetic state, whose order, uneven filling of the orbitals or slight distortion can give a site a gradient or an asymmetry that the structure's symmetry forbids. Where it makes a site's atoms differ, the largest is given. An NQR line leaves out the hyperfine field of that order, which would split it.", "The remaining notes are on the crystal's structure and ground state.", "r²SCAN puts grey tin, the reference for Sn, about 0.1 eV per atom too far below white tin, the metal (against the real difference in Mehl et al., arXiv:2010.07168). So a metal's formation energy can be about 0.1 eV too high for each Sn atom, as our fit to measured intermetallics also finds, with a wide scatter. That changes its energy above the hull only where elemental Sn is a competing phase."], "caution": "The crystal's structure or ground state is in some doubt; see the notes after the results.", "structure": {"cell": {"a": 4.21, "c": 10.549}, "sites": [["Sc", "2g", 0, 0.5, 0.2342], ["Ni", "1a", 0, 0, 0], ["Ni", "2g", 0, 0.5, 0.6316], ["Ir", "1b", 0.5, 0.5, 0], ["Sn", "1c", 0.5, 0.5, 0.5], ["Sn", "1d", 0, 0, 0.5], ["Sn", "2g", 0, 0.5, 0.8585]], "relaxed_in": "r²SCAN", "starting_structure": "a guess, made by putting other elements into a known structure and scaling its cell"}, "values": {"sites": {"Sc": {"Vzz_1e21_V_per_m2": 0.98, "asymmetry": 0.44, "isotope": "45Sc", "quadrupole_coupling_size_MHz": 5.19, "highest_NQR_line_MHz": 1.09}, "Ni1": {"Vzz_1e21_V_per_m2": -1.9, "asymmetry": 0.0, "isotope": "61Ni", "quadrupole_coupling_size_MHz": 7.46, "highest_NQR_line_MHz": 3.73}, "Ni2": {"Vzz_1e21_V_per_m2": -1.16, "asymmetry": 0.41, "isotope": "61Ni", "quadrupole_coupling_size_MHz": 4.54, "highest_NQR_line_MHz": 2.33}, "Ir": {"Vzz_1e21_V_per_m2": -6.31, "asymmetry": 0.0, "Vzz_axis": "along c", "isotope": "191Ir", "quadrupole_coupling_size_MHz": 125, "highest_NQR_line_MHz": 62.3}, "Sn1": {"Vzz_1e21_V_per_m2": -7.24, "asymmetry": 0.0}, "Sn2": {"Vzz_1e21_V_per_m2": -6.82, "asymmetry": 0.0}, "Sn3": {"Vzz_1e21_V_per_m2": 8.96, "asymmetry": 0.47}}}, "ground_state": {"method": "r²SCAN", "program": "our DFT code", "energy_above_hull_meV_per_atom": 221, "magnetic_order": "ferromagnetic", "kind_of_order_is_decided_in_this_method": false}, "notes_on_the_results": {"notes": ["By Löwdin's projections in our DFT code, Ir's d orbitals hold 8.24 electrons, and dxy + dx²−y² − (dxz + dyz)/2 − dz² is −0.06, with z along the axis of Vzz. These counts move charge from anions to cations, so they compare only between sites with like neighbours, and to about 0.03 electron. A positive imbalance makes Vzz more positive, but uneven p orbitals, which aren't counted, often outweigh it.", "The gradient at Ir is less sure than the known error says.", "The gradient at Ni1 and Ni2 is less sure than the known error says. In our repeats of gradients over 0.3 × 10²¹ V/m² that passed our other checks, our DFT code's and VASP's sizes differed by over a quarter at 17 of 48 sites of Ni, against 4% of the sites of most other elements.", "At Sc, Ni1, Ni2, Sn1, Sn2 and Sn3, a coarser mesh of k-points may change the gradient by up to a quarter, or by 0.04 × 10²¹ V/m² where it is small.", "The remaining notes are on the crystal's structure and ground state.", "The magnetic order is undecided, since the lowest states are too close to rank with confidence. DFT often gives a metal weak moments that the real one lacks, so this one's may not be real."]}, "run_times": {"this_property": ["Our DFT code, r²SCAN single point with electric field gradients (10 atoms, 2,250 k-points, spin-polarised): 2.2 min on 16 vCPUs (Intel Xeon).", "Our DFT code, r²SCAN single point with electric field gradients on a coarser k-mesh as a check (10 atoms, 968 k-points, spin-polarised): 5.6 min on 4 vCPUs (Intel Xeon).", "Our DFT code, r²SCAN single point (10 atoms, 576 k-points, spin-polarised): 55 s on 16 vCPUs (AMD EPYC).", "Together these used 73 vCPU-minutes."]}}